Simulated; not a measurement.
{"formula": "Cr2(SO4)3", "space_group": "R-3", "property": "lattice thermal conductivity", "of": {"temperature_K": 600}, "method": {"name": "the phonons' Boltzmann equation with three-phonon, four-phonon and isotope scattering but none by spins, and wave-like tunnelling between branches, on forces from r²SCAN+U", "program": "The DFT code, and phono3py 4.13, with our own scripts for the force constants, the four-phonon rates and the isotopes' scattering", "known_error": "In our test of r²SCAN near 300 K on 44 crystals that are bonded in three dimensions, it lay typically 13% above single crystals' measured values and 50% above polycrystals', and one in ten was off by a factor of 2. None of those was a metal or a magnet, or held hydrogen. Our first tests had four-phonon rates from the quartic constants alone. With this record's method, on r²SCAN's or r²SCAN+rVV10's forces from the DFT code, 68 crystals' conductivities near 300 K lay a median of 12% above their measured values, and missed them by a factor of 1.3 on average. Most of those have no molecular ion."}, "notes": ["The conductivity is a mean over directions, for the perfect lattice as it is at 0 K, whether or not that survives to this temperature.", "The force constants were fitted to the forces in 48 randomly displaced supercells, with Born charges found by perturbation theory with PBEsol+U, on the crystal as relaxed in that, with a U of 2.8 eV on Cr.", "The forces are those of the antiferromagnetic state that was calculated, at 0 K. Heat that the spins carry is left out, and so is their scattering of phonons. That scattering would lower the lattice's part, above all where the spins are disordered. In our test at 300 K, MnF₂, MnO and MnTe, and NiO and Fe₂O₃ with a U, came out at 0.7 to 1.4 times their measured conductivities, but Cr₂O₃ at 3.4 times.", "The strongest bonds set the cubic forces' share, which says little of a loosely held atom.", "The carriers' medians are weighted by the heat that each mode carries, and that of the free path needn't be the product of the other two. These medians follow whichever modes still carry the heat, so more scattering can raise them.", "Branches are counted from the lowest at each wavevector.", "The phonons' mesh has 225 wavevectors, and a listed mode's share of the heat is that of all its equivalent wavevectors together. The modes nearest Γ also stand for the longer waves that the mesh misses, so their shares, and those of the lowest frequencies, depend on the mesh. The four-phonon rates are sampled at random, so the lifetime and share of a mode that is scattered mostly that way can be far off.", "Tunnelling between branches is in the conductivity, and is left out of the shares of the heat and of the medians.", "The grains' walls are taken to scatter every phonon. The values by axis within one grain have the bulk crystal's tunnelling.", "An element's sites are numbered in the order in which the structure lists them.", "The heat capacity and the diffusivity too are the vibrations' alone.", "Wavevectors q are in the reciprocal axes of the conventional cell.", "The remaining notes are on the crystal's structure and ground state.", "In our tests on oxides, the gap in r²SCAN with a U missed measured ones by 0.5 eV on average, and was about as often too wide as too narrow.", "r²SCAN+U can choose the wrong magnetic order, or give one to a crystal that really has none."], "values": {"conductivity_W_per_m_K": 1.8, "conductivity_by_axis_W_per_m_K": {"a": 1.8, "b": 1.8, "c": 1.9}, "isotopically_pure_conductivity_W_per_m_K": 1.8, "conductivity_in_100_nm_grains_W_per_m_K": 1.7, "conductivity_by_axis_within_one_100_nm_grain_W_per_m_K": {"a": 1.6, "b": 1.6, "c": 1.7}, "frequency_below_which_heat_is_carried_in_100_nm_grains_cm-1": {"50%": 76, "90%": 274}, "percent_of_heat_by_the_lowest_three_branches_in_100_nm_grains": 52, "lattice_thermal_diffusivity_mm2_per_s": 0.64, "isochoric_heat_capacity_MJ_per_m3_K": 2.81, "heat_carriers": {"median_free_path_nm": 5.7, "median_speed_km_per_s": 2.9, "median_lifetime_ps": 2.0, "percent_of_heat_capacity_that_carries_half_the_heat": 0.65}, "frequency_below_which_heat_is_carried_cm-1": {"50%": 63, "90%": 268}, "percent_of_heat_by_frequency_cm-1": {"0 to 50": 35, "50 to 100": 28, "100 to 150": 11, "150 to 200": 7, "200 to 250": 6, "250 to 300": 8, "300 to 350": 2, "over 350": 3}, "percent_of_heat_by_branch": {"1": 19, "2": 21, "3": 17, "4": 3, "5": 2, "6": 2, "7 to 102": 36}, "modes_that_carry_the_most_heat": [{"branch": 3, "at": "q = (1/5, 0, 0)", "equivalent_wavevectors": 6, "frequency_cm-1": 57, "speed_km_per_s": 5.6, "lifetime_ps": 4.5, "percent_of_heat": 7.3}, {"branch": 2, "at": "q = (1/5, 0, 0)", "equivalent_wavevectors": 6, "frequency_cm-1": 39, "speed_km_per_s": 4.0, "lifetime_ps": 6.8, "percent_of_heat": 5.7}, {"branch": 1, "at": "q = (1/5, 0, 0)", "equivalent_wavevectors": 6, "frequency_cm-1": 36, "speed_km_per_s": 3.9, "lifetime_ps": 5.4, "percent_of_heat": 4.1}, {"branch": 2, "at": "q = (0, 1/5, 1/3)", "equivalent_wavevectors": 6, "frequency_cm-1": 38, "speed_km_per_s": 3.5, "lifetime_ps": 7.9, "percent_of_heat": 4.0}, {"branch": 1, "at": "q = (0, 1/5, 1/3)", "equivalent_wavevectors": 6, "frequency_cm-1": 35, "speed_km_per_s": 3.2, "lifetime_ps": 7.9, "percent_of_heat": 3.5}, {"branch": 3, "at": "q = (0, 0, 1/3)", "equivalent_wavevectors": 2, "frequency_cm-1": 30, "speed_km_per_s": 5.8, "lifetime_ps": 12, "percent_of_heat": 3.2}, {"branch": 1, "at": "q = (1/5, 0, 1/3)", "equivalent_wavevectors": 6, "frequency_cm-1": 38, "speed_km_per_s": 3.8, "lifetime_ps": 5.2, "percent_of_heat": 3.1}, {"branch": 2, "at": "q = (1/5, 0, 1/3)", "equivalent_wavevectors": 6, "frequency_cm-1": 44, "speed_km_per_s": 3.9, "lifetime_ps": 4.7, "percent_of_heat": 3.1}], "heat_capacity_weighted_anharmonic_linewidth_percent_of_frequency": 3.4, "cubic_forces_at_classical_thermal_displacements_percent_of_harmonic": 19, "four_phonon_percent_of_heat_carrying_phonons_scattering": 18, "tunnelling_percent_of_conductivity": 40}, "structure": {"cell": {"a": 8.139, "c": 22.098}, "sites": [["Cr", "6c", 0, 0, 0.1439], ["Cr", "6c", 0, 0, 0.3484], ["S", "18f", 0.0023, 0.2907, 0.7493], ["O", "18f", 0.0086, 0.8022, 0.1926], ["O", "18f", 0.0373, 0.2071, 0.0889], ["O", "18f", 0.0865, 0.2268, 0.7018], ["O", "18f", 0.0869, 0.2293, 0.4]], "relaxed_in": "r²SCAN+U (U = 1 eV on Cr)", "starting_structure": "a measured one from the Crystallography Open Database"}, "ground_state": {"method": "r²SCAN+U", "program": "dft", "energy_above_hull_meV_per_atom": 0, "magnetic_order": "antiferromagnetic"}, "notes_on_the_results": {"notes": ["The isotopes' scattering is by Tamura's formula, with each atom's density of modes from our own sum over 9,803 wavevectors, in place of phono3py's widths.", "The four-phonon rates are our own sum of the golden rule. Beside the quartic constants, their amplitude has the cubic ones in second order, which cancel much of the quartic term where stiff bonds swing.", "Resonances, which the three-phonon rates already count, are subtracted from the four-phonon ones, and a rate that then falls below zero is set to zero.", "The mean conductivity may not be converged, since in the relaxation-time approximation it changes by 10% between a coarser mesh of phonons and this one.", "The conductivity along c may not be converged, since the mesh of phonons has no more wavevectors along c than the coarser one that checks it.", "The conductivity would be 14% higher without four-phonon scattering, and unchanged in the relaxation-time approximation.", "Our own correction for the longest sound waves, which phono3py's mesh samples poorly, gives 9% of the conductivity.", "Tunnelling isn't calculated again for the mean values without four-phonon scattering, with one isotope of each element and in grains, but is held at 0.73 W/(m K).", "By the fitted force constants, the lowest optical mode at Γ is 87 cm⁻¹, with 88% of its kinetic energy on O (38% on O3 and 25% on O1); and the lowest mode of the waves that double the cell, at q = (1/2, 0, 1/2), is 60 cm⁻¹, with 69% of its kinetic energy on O (27% on O1 and 16% on O3), 16% on Cr (11% on Cr2) and 15% on S.", "A separate calculation of its harmonic spectrum, by frozen waves, found no imaginary mode at its own wavevectors."]}, "run_times": {"this_property": ["Drawing of randomly displaced supercells: 3 s on 4 vCPUs (Intel Xeon).", "r²SCAN+U single point, 52 runs (spin-polarised): from 15 s (102 atoms, 2 k-points) to 81 s (170 atoms, 4 k-points) on 16 vCPUs (AMD EPYC), summing to 31 min.", "PBEsol+U single point (34 atoms, 25 k-points, spin-polarised): 24 s on 4 vCPUs (AMD EPYC).", "PBEsol+U single point (34 atoms, 98 k-points, spin-polarised): 27 s on 16 vCPUs (AMD EPYC).", "PBEsol+U relaxation (34 atoms, 25 k-points, spin-polarised, 6 steps): 21 s on 16 vCPUs (AMD EPYC).", "PBEsol+U single point with band energies, 4 runs (34 atoms, 98 k-points, spin-polarised): from 32 s (bands at 15 k-points) to 98 s (bands at 44 k-points) on 16 vCPUs, summing to 3.6 min.", "PBEsol+U DFPT permittivity and Born charges with their ground state (34 atoms, 50 k-points, 72-point k-mesh for the field's response in a reduced basis, spin-polarised): 9.3 min on 16 vCPUs (AMD EPYC).", "phono3py and our own script, phonon Boltzmann transport with three-phonon scattering and randomly sampled four-phonon processes, after a fit of force constants to given forces (34 atoms, 225 three-phonon q-points): 17 min on 16 vCPUs (AMD EPYC).", "Together these used 17 vCPU-hours."]}}